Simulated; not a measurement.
{"formula": "Sr13Ir2", "space_group": "P-1", "property": "Mössbauer parameters", "of": {"nucleus": "193Ir"}, "method": {"name": "r²SCAN", "program": "our DFT code", "known_error": "In our tests its isomer shifts missed 7 measured ones by 0.12 mm/s on average, of a range of 2.5, but none was in an alloy."}, "notes": ["The parameters are for atoms at rest. They are calculated with harder PAW data than usual. Velocities are for the γ ray of 73 keV. The splitting has the sign of eQVzz, for the ground level's tabulated quadrupole moment Q of +751 mb (Stone, IAEA, INDC(NDS)-0833, 2021).", "The hyperfine field rests on the calculated magnetic order, leaves out its orbital and dipolar parts, which can be as large, and isn't given as a value. It has hardly been tested at this nucleus, and may be several times off.", "The isomer shift is against Ir metal, from the density at the nucleus by a straight line that is fitted to the measured shifts of 7 sites. So few sites make the known error itself unsure, and five of them are complex ions, which we calculated in salts of our own choice. We have compared this nucleus's splitting with measurement in only one oxide, where they agreed.", "Spin–orbit coupling is left out, which can move the gradients at and beside Ir. In our tests it moved some heavy elements' by next to nothing, and Bi's in Bi₂Se₃ by over half.", "In our repeats, our DFT code's and VASP's largest splittings of this nucleus differed by over a quarter in 8 of 34 crystals."], "caution": "Some of these results are doubtful; see the notes after them.", "structure": {"cell": {"a": 7.476, "b": 9.634, "c": 11.37, "alpha": 64.96, "beta": 83.37, "gamma": 82.7}, "sites": [["Sr", "1a", 0, 0, 0], ["Sr", "2i", 0.0851, 0.8548, 0.6969], ["Sr", "2i", 0.1358, 0.7036, 0.3793], ["Sr", "2i", 0.2329, 0.5312, 0.0812], ["Sr", "2i", 0.3028, 0.3743, 0.7684], ["Sr", "2i", 0.375, 0.2279, 0.4733], ["Sr", "2i", 0.4776, 0.069, 0.1588], ["Ir", "2i", 0.1923, 0.1142, 0.7335]], "relaxed_in": "r²SCAN", "starting_structure": "a calculated one from the Open Quantum Materials Database"}, "values": {"sites": {"Ir": {"isomer_shift_mm_per_s": 2.88, "contact_hyperfine_field_T": null}}}, "ground_state": {"method": "r²SCAN", "program": "our DFT code", "energy_above_hull_meV_per_atom": 11, "magnetic_order": "ferromagnetic", "kind_of_order_is_decided_in_this_method": false}, "notes_on_the_results": {"notes": ["The run for the nuclei lost most of the crystal's weak moments, so its values aren't those of the magnetic state.", "At Ir, a coarser mesh of k-points changes the quadrupole splitting by 0.02 mm/s.", "At Ir the calculation gives a contact hyperfine field of +0.4 T, counted as positive along the crystal's net spin moment.", "By Löwdin's projections, Ir's d orbitals hold 8.37 electrons, and dxy + dx²−y² − (dxz + dyz)/2 − dz² is −0.01, with z along the axis of Vzz. These counts move charge from anions to cations, so they compare only between sites with like neighbours, and to about 0.03 electron. A positive imbalance makes Vzz more positive, but uneven p orbitals, which aren't counted, often outweigh it.", "The remaining notes are on the crystal's structure and ground state.", "The magnetic order is undecided, since a rougher run with opposed spins, which are slight within the atomic spheres, ended near or below parallel spins and wasn't followed up. DFT often gives a metal weak moments that the real one lacks, so this one's may not be real."]}, "run_times": {"this_property": ["Our DFT code, r²SCAN single point with electric field gradients (15 atoms, 294 k-points, spin-polarised, 800 eV cutoff): 27 min on 32 vCPUs (AMD EPYC).", "Our DFT code, r²SCAN single point with electric field gradients (15 atoms, 140 k-points, spin-polarised, 800 eV cutoff): 21 min on 16 vCPUs (AMD EPYC).", "Our DFT code, r²SCAN single point, 2 runs (15 atoms, 140 k-points, spin-polarised): 9.5 to 12 min each on 16 vCPUs (AMD EPYC).", "Together these used 25 vCPU-hours."]}}